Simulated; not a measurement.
{"formula": "Zr4Au2In5", "space_group": "P2/m", "property": "electric field gradients and quadrupole couplings", "method": {"name": "r²SCAN", "program": "dft", "known_error": "These runs use's own PAW data, which differ from the ground state's."}, "notes": ["The gradients are for atoms at rest. Vzz is the tensor's principal value of largest size. A coupling is the size of eQVzz/h, for the isotope's tabulated quadrupole moment Q (Stone, IAEA, INDC(NDS)-0833, 2021). A site's number counts its element's sites in the structure's order.", "Spin–orbit coupling is left out, which can move the gradients at and beside Au and In. In our tests it moved some heavy elements' by next to nothing, and Bi's in Bi₂Se₃ by over half."], "caution": "Some of these results are doubtful; see the notes after them.", "values": {"sites": {"Zr1": {"Vzz_1e21_V_per_m2": 5.97, "asymmetry": 0.93, "isotope": "91Zr", "quadrupole_coupling_size_MHz": 25.4, "highest_NQR_line_MHz": 6.8}, "Zr2": {"Vzz_1e21_V_per_m2": -5.91, "asymmetry": 0.54, "isotope": "91Zr", "quadrupole_coupling_size_MHz": 25.1, "highest_NQR_line_MHz": 7.18}, "Au": {"Vzz_1e21_V_per_m2": 16.5, "asymmetry": 0.65, "Vzz_axis": "along b", "isotope": "197Au", "quadrupole_coupling_size_MHz": 219, "highest_NQR_line_MHz": 117}, "In1": {"Vzz_1e21_V_per_m2": -15.6, "asymmetry": 0.56, "isotope": "115In", "quadrupole_coupling_size_MHz": 290, "highest_NQR_line_MHz": 47.1}, "In2": {"Vzz_1e21_V_per_m2": -7.23, "asymmetry": 0.11, "isotope": "115In", "quadrupole_coupling_size_MHz": 135, "highest_NQR_line_MHz": 22.5}, "In3": {"Vzz_1e21_V_per_m2": -8.44, "asymmetry": 0.25, "isotope": "115In", "quadrupole_coupling_size_MHz": 158, "highest_NQR_line_MHz": 26.1}}}, "structure": {"cell": {"a": 7.581, "b": 3.156, "c": 9.846, "beta": 94.39}, "sites": [["Zr", "2m", 0.2339, 0, 0.5551], ["Zr", "2m", 0.3327, 0, 0.1176], ["Au", "2n", 0.438, 0.5, 0.3629], ["In", "1b", 0, 0.5, 0], ["In", "2n", 0.0594, 0.5, 0.3058], ["In", "2n", 0.3138, 0.5, 0.8396]], "relaxed_in": "r²SCAN", "starting_structure": "a calculated one from the Alexandria database"}, "ground_state": {"method": "r²SCAN", "program": "dft", "energy_above_hull_meV_per_atom": 55, "magnetic_order": "none"}, "notes_on_the_results": {"notes": ["By Löwdin's projections in the DFT code, Au's d orbitals hold 9.55 electrons, and dxy + dx²−y² − (dxz + dyz)/2 − dz² is −0.06, with z along the axis of Vzz. These counts move charge from anions to cations, so they compare only between sites with like neighbours, and to about 0.03 electron. A positive imbalance makes Vzz more positive, but uneven p orbitals, which aren't counted, often outweigh it.", "The gradient at Au is less sure than the known error says. Those of linear gold(I) were 11 to 38% too small, and those of square-planar gold(III) up to 1.9 mm/s off, most of all where the measured one is near zero.", "At Zr1, Zr2, In1, In2 and In3, a coarser mesh of k-points may change the gradient by up to a quarter, or by 0.04 × 10²¹ V/m² where it is small.", "Where the asymmetry is near 1, Vzz's sign and axis say little."]}, "run_times": {"this_property": ["r²SCAN single point with electric field gradients (11 atoms, 792 k-points): 79 s on 4 vCPUs (Intel Xeon).", "r²SCAN single point with electric field gradients on a coarser k-mesh as a check (11 atoms, 400 k-points): 66 s on 4 vCPUs (Intel Xeon).", "r²SCAN single point (11 atoms, 400 k-points): 20 s on 16 vCPUs (AMD EPYC).", "Together these used 15 vCPU-minutes."]}}